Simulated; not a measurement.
{"formula": "KAgMnBr4", "space_group": "P2_1/m", "property": "band gap", "method": {"name": "HSE06, without phonons or spin–orbit coupling", "program": "dft", "known_error": "We have no test on such magnets, and in our tests on 44 magnetic insulators of 3d metals HSE06 missed the measured gap by 0.7 eV on average."}, "notes": ["Excitations within a partly filled d shell can absorb light far below this gap.", "The remaining notes are on the crystal's structure and ground state.", "r²SCAN+U+rVV10 can choose the wrong magnetic order, or give one to a crystal that really has none."], "values": {"band_gap_eV": 3.88, "gap_type": "direct", "valence_top_at": "Γ", "conduction_bottom_at": "Γ", "least_direct_gap_eV": 3.88, "sizes_of_the_largest_moments_within_atomic_spheres_μB": {"Mn": 4.4}}, "structure": {"cell": {"a": 6.545, "b": 7.396, "c": 8.855, "beta": 104.01}, "sites": [["K", "2e", 0.2162, 0.25, 0.0522], ["Ag", "2e", 0.1729, 0.25, 0.5274], ["Mn", "2e", 0.7652, 0.25, 0.6717], ["Br", "2e", 0.513, 0.25, 0.4118], ["Br", "2e", 0.6303, 0.25, 0.9099], ["Br", "4f", 0.0407, -0.0012, 0.7211]], "relaxed_in": "r²SCAN+U+rVV10 (U = 1.7 eV on Mn)", "starting_structure": "a calculated one from the Alexandria database"}, "ground_state": {"method": "r²SCAN+U+rVV10", "program": "dft", "energy_above_hull_meV_per_atom": 70, "band_gap_eV": 3.13, "magnetic_order": "antiferromagnetic"}, "run_times": {"this_property": ["HSE06 single point with band energies (14 atoms, 18 k-points, bands at 7 k-points, spin-polarised): 94 s on 16 vCPUs (Intel Xeon)."]}}